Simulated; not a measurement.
{"formula": "C14H13AuClN3", "space_group": "P-1", "property": "Mössbauer parameters", "of": {"nucleus": "197Au"}, "method": {"name": "r²SCAN+rVV10", "program": "dft", "known_error": "Those of linear gold(I) were 11 to 38% too small, and those of square-planar gold(III) up to 1.9 mm/s off, most of all where the measured one is near zero."}, "notes": ["Spin–orbit coupling is left out, which can move the gradients at and beside Au. In our tests it moved some heavy elements' by next to nothing, and Bi's in Bi₂Se₃ by over half.", "The line was fitted to shifts from −1.47 to +2.45 mm/s, so one outside that range may be further off.", "The remaining notes are on the crystal's structure and ground state.", "In a crystal of molecules, the gap in r²SCAN+rVV10 was typically 35 to 45% narrower than by G₀W₀ in our tests.", "With spin–orbit coupling a gap in r²SCAN+rVV10 is usually too narrow, so it needn't be nearer the real one than the gap without."], "structure": {"cell": {"a": 7.304, "b": 9.101, "c": 10.641, "alpha": 80.49, "beta": 83.39, "gamma": 72.71}, "sites": [["N", "2i", 0.1356, 0.158, 0.1893], ["N", "2i", 0.2062, 0.8143, 0.4344], ["N", "2i", 0.2336, 0.2898, 0.0189], ["H", "2i", 0.0347, 0.9162, 0.659], ["H", "2i", 0.0097, 0.3014, 0.4187], ["H", "2i", 0.0108, 0.5781, 0.4139], ["H", "2i", 0.0357, 0.9652, 0.2201], ["H", "2i", 0.1249, 0.7221, 0.2225], ["H", "2i", 0.2363, 0.6034, 0.0227], ["H", "2i", 0.229, 0.4437, 0.8501], ["H", "2i", 0.307, 0.6232, 0.568], ["H", "2i", 0.2801, 0.1379, 0.5996], ["H", "2i", 0.329, 0.2429, 0.8349], ["H", "2i", 0.3611, 0.3575, 0.4485], ["H", "2i", 0.462, 0.3422, 0.9026], ["H", "2i", 0.4632, 0.0468, 0.2726], ["Au", "2i", 0.2608, 0.9732, 0.969], ["C", "2i", 0.0553, 0.3681, 0.333], ["C", "2i", 0.0581, 0.5209, 0.3296], ["C", "2i", 0.0869, 0.0332, 0.2764], ["C", "2i", 0.1182, 0.3033, 0.2209], ["C", "2i", 0.1231, 0.6042, 0.2197], ["C", "2i", 0.1814, 0.3875, 0.1113], ["C", "2i", 0.1861, 0.5391, 0.1079], ["C", "2i", 0.2059, 0.1499, 0.0659], ["C", "2i", 0.2508, 0.9294, 0.3525], ["C", "2i", 0.3187, 0.3325, 0.8935], ["C", "2i", 0.3461, 0.7153, 0.5019], ["C", "2i", 0.433, 0.9508, 0.3378], ["C", "2i", 0.4233, 0.153, 0.5905], ["C", "2i", 0.4668, 0.2742, 0.5074], ["Cl", "2i", 0.3383, 0.775, 0.845]], "relaxed_in": "r²SCAN+rVV10", "starting_structure": "a measured one from the Crystallography Open Database"}, "values": {"sites": {"Au": {"isomer_shift_mm_per_s": null, "quadrupole_splitting_mm_per_s": -6.9, "Vzz_1e21_V_per_m2": -65.0, "asymmetry": 0.08, "Vzz_axis": "towards a neighbouring C"}}}, "ground_state": {"method": "r²SCAN+rVV10", "program": "dft", "energy_above_hull_meV_per_atom": 209, "magnetic_order": "none"}, "notes_on_the_results": {"notes": ["The parameters are for atoms at rest. Velocities are for the γ ray of 77.3 keV. The splitting has the sign of eQVzz, for the ground level's tabulated quadrupole moment Q of +547 mb (Stone, IAEA, INDC(NDS)-0833, 2021).", "At Au the isomer shift comes out as +4.10 mm/s.", "By Löwdin's projections in the DFT code, Au's d orbitals hold 9.58 electrons, and dxy + dx²−y² − (dxz + dyz)/2 − dz² is +0.34, with z along the axis of Vzz. These counts move charge from anions to cations, so they compare only between sites with like neighbours, and to about 0.03 electron. A positive imbalance makes Vzz more positive, but uneven p orbitals, which aren't counted, often outweigh it.", "The isomer shift is against a source in Pt, from the density at the nucleus by a straight line that is fitted to the measured shifts of 12 sites. It misses those by nearly a fifth of their range, so the shift isn't given as a value."]}, "run_times": {"this_property": ["r²SCAN+rVV10 single point with electric field gradients (64 atoms, 60 k-points): 2.7 min on 4 vCPUs (Intel Xeon).", "r²SCAN+rVV10 single point (64 atoms, 60 k-points): 25 s on 16 vCPUs (AMD EPYC).", "Together these used 18 vCPU-minutes."]}}